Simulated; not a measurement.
{"formula": "Pd(NO3)2", "space_group": "P2_1/c", "property": "point defect", "of": {"defect": "O vacancy", "site": ["O", "4e", 0.3315, 0.1919, 0.9614]}, "method": {"name": "DD-RSH-CAM supercell at one k-point, with the atoms held where r²SCAN+rVV10 left them after a search in PBEsol, and corrected for its size", "program": "VASP 6.6.1, with our DFT code for the band gap and the permittivities, and pydefect 0.10.1 for the correction", "known_error": "Seven anion vacancies' levels were 0.2 eV from measured ones on average."}, "notes": ["Only the nearest neighbours are listed, so longer bonds may be left out.", "The remaining notes are on the crystal's structure and ground state.", "In our tests on compounds of Rh, Ir, Pd, Pt or Au with oxygen or a halogen, the gap in r²SCAN+rVV10 was typically 30 to 50% narrower than HSE06's, which may itself be too wide."], "caution": "Some of these results are doubtful; see the notes after them.", "values": {"host_band_gap_eV": 6.0, "stable_charges": [0, -1], "transition_levels": [{"charges": "0/-1", "above_valence_band_eV": 4.76, "below_conduction_band_eV": 1.24}]}, "structure": {"cell": {"a": 4.61, "b": 5.93, "c": 8.138, "beta": 108.53}, "sites": [["Pd", "2a", 0, 0, 0], ["N", "4e", 0.2939, 0.1848, 0.328], ["O", "4e", 0.031, 0.1935, 0.2099], ["O", "4e", 0.3315, 0.1919, 0.9614], ["O", "4e", 0.5015, 0.0684, 0.3171]], "relaxed_in": "r²SCAN+rVV10", "starting_structure": "a calculated one from the Materials Project"}, "ground_state": {"method": "r²SCAN+rVV10", "program": "our DFT code", "energy_above_hull_meV_per_atom": 0, "magnetic_order": "none"}, "notes_on_the_results": {"notes": ["Charges from +2 to −2 were calculated, in a supercell of 72 atoms whose images lie 10.1 Å apart. There, at one mean-value k-point, away from Γ, VASP relaxed nine defect structures with PBEsol, and then, with r²SCAN+rVV10, the best at each charge that the defect held. A relaxation stops, often at its first step in the second functional, once it is predicted to gain under 4 meV more in the first or 8 meV in the second, and that gain is counted. One that runs out of steps may have up to 50 meV left. The size correction (after Kumagai and Oba) uses a static permittivity of 3.7 to 6.5 by axis. Of two sites it is on the one that is lowest at a charge of +2, by 0.26 eV in PBEsol. Its other charges were started only there, and on another site its levels may differ.", "VASP then ran DD-RSH-CAM on two of the defect's structures and on the perfect cell, with the atoms held. Those are the states that were stable in r²SCAN or might become so, and the hybrid hasn't tested any other charge. The valence-band top is the perfect cell's highest level, moved by r²SCAN's step from its k-point to the true top, and the gap of 6.0 eV is DD-RSH-CAM's by our DFT code. DD-RSH-CAM's share of exact exchange falls from 100% at short range to 26% at long range, which is the inverse of the crystal's electronic permittivity, and is half way between at 0.4 Å. Where a band edge is made of d levels whose shell isn't full, DD-RSH-CAM's gap can be far too wide: by 1 to 3 eV in the monoxides from MnO to NiO (Liu et al., 2020, J. Phys.: Condens. Matter 32, 015502). In our tests it is 0.7 eV too wide in TiO₂, whose shell is empty, and in LiCoO₂, whose cobalt has no moment, it is 6.5 eV where HSE06 gives 4.2.", "As the Fermi level rises through the gap, the defect's charge goes from 0 to −1. (0/−1) lies 4.76 eV above the valence-band top and 1.24 eV below the conduction-band bottom. No positive state was found to be stable in the gap.", "Counting from the valence-band top, the study from r²SCAN+rVV10's energies, in HSE06's gap of 3.5 eV, has (0/−1) at 2.87 eV. That puts (0/−1) 0.67 eV below HSE06's conduction-band bottom.", "At a charge of 0, one O atom nearby moves 1.0 Å, to lie between two empty sites, and then has 1 N at 1.21 Å. At a charge of −1, with one unpaired electron and 66% of the atoms' spin on one Pd, one O atom nearby moves 1.0 Å, to lie between two empty sites, and then has 1 N at 1.22 Å.", "At a charge of −1, DD-RSH-CAM leaves a force of 2.1 eV/Å, net of any in the perfect cell, on an atom, so that state might gain up to some tenths of an eV by relaxing.", "It didn't settle on every site, so a lower one may have been missed.", "In the study in r²SCAN, the last electron at a charge of −1 is bound hardly more deeply, if at all, than one that traps itself in the perfect crystal, which gains 0.65 eV with its self-interaction avoided. So it may belong or pass to the host, and that charge may not be stable."]}, "run_times": {"this_property": ["Our DFT code, r²SCAN DFPT permittivity and Born charges with their ground state (18 atoms, 72 k-points, further k-points of its own for the field's response): 14 s on 16 vCPUs (AMD EPYC).", "Our DFT code, RPA@r²SCAN dielectric matrix at one q-point with its ground state (18 atoms, 2 k-points, 880 empty bands, 150 eV screening cutoff): 17 s on 16 vCPUs (AMD EPYC).", "Our DFT code, DD-RSH-CAM single point (18 atoms, 54 k-points): 76 s on 16 vCPUs (AMD EPYC).", "Our DFT code, DD-RSH-CAM's screened stand-in single point with band energies (18 atoms, 54 k-points, bands at 1 k-point): 1.9 min on 16 vCPUs (AMD EPYC).", "Our DFT code, r²SCAN single point (18 atoms, 54 k-points): 7 s on 4 vCPUs (AMD EPYC).", "Our DFT code, r²SCAN single point (18 atoms, 200 k-points): 8 s on 16 vCPUs (AMD EPYC).", "Our DFT code, r²SCAN single point with band energies (18 atoms, 54 k-points, bands at 101 k-points): 7 s on 16 vCPUs (AMD EPYC).", "Our DFT code, r²SCAN single point with band energies, 2 runs (18 atoms): 6 s (54 k-points, bands at 11 k-points) and 11 s (96 k-points, bands at 4 k-points) on 4 vCPUs (AMD EPYC).", "Our DFT code, HSE06 single point with band energies (18 atoms, 54 k-points, bands at 1 k-point): 55 s on 16 vCPUs (AMD EPYC).", "Our DFT code, r²SCAN DFPT Γ-point phonons, permittivity and Born charges with their ground state (18 atoms, 72 k-points, further k-points of its own for the field's response): 49 s on 16 vCPUs (AMD EPYC).", "pydefect, finite-size charge corrections, 9 runs: 2 to 3 s each on 4 vCPUs (AMD EPYC), summing to 23 s.", "Its runs, timed or not, include those on the perfect crystal, and the semilocal search for the defect's structures."]}}